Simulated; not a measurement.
{"material": "amorphous C₆₅B₂₈H₇ at 1.862 g/cm³", "nominal_atomic_percent": {"B": 28.0, "C": 65.0, "H": 7.0}, "how_its_cells_were_made": "Learned potentials (NEPs) cooled 6 melts of about 105 atoms (starting temperature 3800 to 4000 K) at 8.3 to 140 K/ps, at the stated density. Of several coolings of each, the amorphous one of lowest energy was annealed by the learned potential PET-MAD. The amorphous ones were 4 from NEP89. VASP, in r²SCAN+rVV10 without spin, then relaxed each glass's atoms at 0 K. Springs hindered gas molecules from forming while it was hot. The density is an input. So fast a quench leaves far more dangling bonds than a real film has, and the composition may really crystallise or unmix.", "cells": 4, "density": {"method": "It's an input.", "g_per_cm3": 1.86}, "pressure": {"method": "The static pressure at that density, in r²SCAN+rVV10 by our DFT code.", "known_error": "It was within 1.5 GPa of VASP's in 19 films. It depends on the quench, and isn't a prediction of a deposited film's stress.", "gpa": -2.5}, "thermal_conductivity": {"method": "Calculated by the harmonic theory of Allen and Feldman, in r²SCAN+rVV10 without spin, by our plane-wave PAW DFT code. That relaxed each cell's atoms again at its volume, to 0.003 eV/Å, and found its force constants by perturbation theory, at 500 eV and the k-point (¼, ¼, ¼). They were interpolated to 4×4×4 wavevectors. The long-ranged forces of the Born charges are left out in every cell, where the filled and empty levels at that k-point, which may be a defect's, lie within 0.5 eV, and the levels there are smeared by 0.05 eV. A mode's diffusivity sums its couplings to the others by the heat flux, and we gave that sum's delta function a Gaussian's standard deviation of 2.3 to 2.5 meV, which is four spacings of the lower half of the modes. The modes have Bose–Einstein statistics, and the structure is frozen at every temperature. Anharmonicity, the long free paths of sound waves, any electrons' heat and a film's interfaces are left out.", "known_error": "It failed its check, and can read far too low. For 17 films of silicon nitride, silicon and carbon at room temperature, it gave a median 0.7 of the measured value, and 0.4 to 1.0 for eight in ten. It told them apart no better than one constant does. Hydrogenated silicon came out at a third of the measured value, and a bulk diamond-like carbon at under a tenth. Three carbon films read 0.8 to 1.5 at room temperature, and 0.4 to 0.9 at 100 K.", "numerical_tests": "In tests on ten networks' cells, more k-points moved the value at 300 K by 1% or less, and the Born charges' forces by up to 3%. Twice the atoms raised silicon's by 11%. VASP's force constants, with our own sum, agreed within about 1% in one cell.", "cautions": ["Some of these results are doubtful; see the notes after them."], "at_300_k_w_per_m_k": 1.51, "its_standard_error_over_the_cells": 0.07, "by_cell_at_300_k_w_per_m_k": {"1": 1.4, "2": 1.57, "3": 1.4, "4": 1.67}, "thermal_diffusivity_at_300_k_mm2_per_s": 0.863, "by_temperature_w_per_m_k": {"100 K": 0.42, "150 K": 0.732, "200 K": 1.03, "250 K": 1.29, "300 K": 1.51, "400 K": 1.82, "500 K": 2.02, "600 K": 2.16}, "notes_on_the_results": {"cautions": ["In cells 2 and 4, halving or doubling the Gaussian changes the value at 100 K by 10 to 13%."]}}, "minimum_thermal_conductivity": {"method": "Cahill and Pohl's formula, for comparison, with the speeds of sound from Voigt's averages of VASP's r²SCAN+rVV10 elastic constants. For those a learned potential proposed how the ions follow a strain.", "known_error": "For 17 films, the value at 300 K was a median 0.75 of the measured one, and 0.55 to 1.5 for eight in ten. It told them apart no better than one constant does.", "longitudinal_and_transverse_speeds_km_per_s": [10.4, 6.05], "at_300_k_w_per_m_k": 1.7, "at_high_temperature_w_per_m_k": 2.7}, "thermodynamics": {"method": "Our harmonic sums over the same r²SCAN+rVV10 modes of our DFT code, at constant volume.", "known_error": "They weren't checked against measurements. They leave out anharmonicity, expansion, the glass transition and the configurational entropy.", "heat_capacity_j_per_g_k": {"100 K": 0.191, "150 K": 0.37, "200 K": 0.565, "250 K": 0.758, "300 K": 0.939, "400 K": 1.25, "500 K": 1.48, "600 K": 1.65}, "vibrational_entropy_at_300_k_j_per_k_and_mole_of_atoms": 6.98, "zero_point_energy_mev_per_atom": 155.0}, "vibrations": {"method": "Our sums over the same harmonic r²SCAN+rVV10 modes and Allen–Feldman diffusivities of our DFT code, with the cells pooled. A participation ratio is 1 where all atoms share a mode's energy equally.", "known_error": "They weren't checked against measurements. In four cells of various glasses, VASP's wavenumbers agreed within about 5 cm⁻¹ (root mean square). So small a cell describes the lowest band poorly, and overstates a localised mode's participation ratio.", "columns": ["per cent of the modes", "their mean diffusivity in mm²/s", "per cent of the conductivity at 300 K", "their mean participation ratio at Γ"], "by_wavenumber_per_cm": {"0 to 200": [5.6, 1.343, 20.6, 0.4], "200 to 400": [13.0, 0.991, 30.7, 0.45], "400 to 600": [16.7, 0.872, 25.9, 0.49], "600 to 800": [17.9, 0.725, 15.9, 0.48], "800 to 1000": [13.1, 0.526, 5.1, 0.35], "1000 to 1200": [14.0, 0.256, 1.5, 0.31], "1200 to 1400": [12.3, 0.095, 0.3, 0.18], "1400 to 1600": [4.8, 0.03, 0.0, 0.07], "1600 to 1800": [0.1, 0.0, 0.0, 0.03], "1800 to 2000": [0.1, 0.0, 0.0, 0.01], "2000 to 2200": [0.2, 0.0, 0.0, 0.02], "2200 to 2400": [0.1, 0.0, 0.0, 0.01], "2400 to 2600": [0.2, 0.0, 0.0, 0.01], "2600 to 2800": [0.2, 0.0, 0.0, 0.01], "2800 to 3000": [0.8, 0.0, 0.0, 0.01], "3000 to 3200": [1.0, 0.0, 0.0, 0.01]}}, "notes_on_the_results": {"remarks": ["2 of the 6 melts ended with crystallites or stacked layers, and are left out."]}, "run_times": ["r²SCAN+rVV10 relaxation, perturbation theory and Allen–Feldman sums in our DFT code, 4 runs (103 to 108 atoms): 320 to 474 s each on 16 vCPUs (AMD EPYC)."]}